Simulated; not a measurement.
{"formula": "AlNbO4", "space_group": "C2/m", "property": "point defect", "of": {"defect": "Nb vacancy"}, "method": {"name": "r²SCAN supercell at one k-point, searched from several starting structures in PBEsol, relaxed in VASP, given its energies by single points in our DFT code, corrected for its size, and set against HSE06's band edges", "program": "VASP 6.6.1 for the supercells' structures, with our DFT code for their energies, our DFT code for the band edges and the permittivity, and pydefect 0.10.1 for the correction", "known_error": "This sort of defect wasn't checked systematically, but donors' levels deeper than 0.1 eV were 0.4 eV from measured ones on average, and anion vacancies' 0.6 eV; formation energies were 0.5 eV off for Schottky and Frenkel pairs, nearly all in halides, and a like calculation of neutral oxygen vacancies was 0.8 eV off. All those tests but the oxygen vacancies' had VASP's energies for the supercells, and not our DFT code's. The cells weren't relaxed again in our DFT code, which would usually change the energies only slightly."}, "notes": ["Charges from +3 to −5 were calculated, in a supercell of 96 atoms whose images lie 9.9 Å apart. There, at one mean-value k-point, away from Γ, VASP relaxed 80 defect structures with PBEsol, and then, with r²SCAN, the best at each charge that the defect held. A relaxation stops, often at its first step in the second functional, once it is predicted to gain under 4 meV more in the first or 8 meV in the second, and that gain is counted. One that runs out of steps may have up to 50 meV left. The size correction (after Kumagai and Oba) uses a static permittivity of 9.6 to 15.5 by axis.", "The remaining notes are on the crystal's structure and ground state.", "In a wide-gap oxide of Ti, V, Nb, Ta, Mo or W, the gap in r²SCAN is typically 0 to 15% below the measured edge of absorption, by our tests."], "caution": "Some of these results are doubtful; see the notes after them.", "structure": {"cell": {"a": 12.135, "b": 3.766, "c": 6.482, "beta": 107.77}, "sites": [["Al", "4i", 0.2021, 0, 0.3235], ["Nb", "4i", 0.1047, 0, 0.7369], ["O", "4i", 0.0572, 0, 0.3624], ["O", "4i", 0.1409, 0, 0.0265], ["O", "4i", 0.2631, 0, 0.6418], ["O", "4i", 0.3575, 0, 0.2964]], "relaxed_in": "r²SCAN", "starting_structure": "a calculated one from the Materials Project"}, "values": {"host_band_gap_eV": 5.12, "stable_charges": null, "transition_levels": [{"charges": "+3/+2", "above_valence_band_eV": 0.54, "below_conduction_band_eV": 4.58}, {"charges": "+2/0", "above_valence_band_eV": 1.28, "below_conduction_band_eV": 3.83}, {"charges": "0/-1", "above_valence_band_eV": 1.86, "below_conduction_band_eV": 3.26}, {"charges": "-1/-2", "above_valence_band_eV": 3.06, "below_conduction_band_eV": 2.06}, {"charges": "-2/-3", "above_valence_band_eV": null, "below_conduction_band_eV": null}, {"charges": "-3/-5", "above_valence_band_eV": null, "below_conduction_band_eV": null}], "formation_energy_with_fermi_level_at_valence_band_top_eV": {"+3": 3.97, "+2": 4.51, "+1": 5.86, "0": 7.07, "-1": 8.93, "-2": 11.99, "-3": null, "-5": null}, "formation_energy_with_fermi_level_in_mid_gap_eV": 6.37, "growth_for_these_energies": {"favours_the_defect": "most", "chemical_potentials_from_elements_at_0_K_eV": {"Nb": -7.52}, "in_equilibrium_with": ["O₂ gas at 1000 K and 1 bar", "solid Al₂O₃ from the Materials Project"]}, "opposite_growth": {"chemical_potentials_from_elements_at_0_K_eV": {"Nb": -0.79}, "in_equilibrium_with": ["solid Al₂O₃ from the Materials Project", "solid NbO₂ from the Materials Project"], "adds_to_formation_energy_eV": 6.73}, "unpaired_electrons": {"+3": 2, "+2": 1, "0": 1, "-1": 2, "-2": 1, "-3": null, "-5": 0}}, "ground_state": {"method": "r²SCAN", "program": "our DFT code", "energy_above_hull_meV_per_atom": 0, "magnetic_order": "none"}, "notes_on_the_results": {"notes": ["Aligned by the mean electrostatic potential, HSE06's valence-band top lies 0.76 eV below r²SCAN's, and its conduction-band bottom 0.36 eV above r²SCAN's, whose gap is 4.00 eV with the supercell's settings. Unless it is said below, a deep level stays put while those edges move, so its depth changes by that edge's shift.", "The formation energies and levels are from single points in our DFT code with r²SCAN, at the same k-point, on the structures that VASP relaxed: the perfect cell's and the defect's at charges of +3, +2, +1, 0, −1, −2, −3, −4 and −5, and also as the trapped hole distorts it. The elements' energies are our DFT code's too, as the chemical potentials are. The structures, the spins, the orbitals that decide which states count and the relaxation that follows a capture are VASP's. So are r²SCAN's own gap and band edges above, and the energy by which the perfect crystal traps a carrier, which therefore compares only roughly with the energies here.", "The level (+2/0) takes more than one electron at once, but there the charge +1 lies 0.07 eV higher, so near that a negative U isn't shown.", "At a charge of −5, one O atom nearby moves 1.6 Å away from the site, and then has 1 Al at 1.74 Å and 2 Nb at 2.10 Å, while one other O atom moves 1.5 Å away from the site. At a charge of −2, with one unpaired electron and 71% of the atoms' spin on one O, one O atom nearby moves 1.7 Å, into the empty site, and then has 1 O at 1.34 Å. At a charge of −1, with two unpaired electrons and 88% of the atoms' spin on two O, one O atom nearby moves 1.5 Å, and then has 1 O at 1.24 Å. At a charge of 0, with one unpaired electron and 92% of the atoms' spin on three O, one O atom nearby moves 1.5 Å, and then has 1 O at 1.23 Å. At a charge of +2, with one unpaired electron and 71% of the atoms' spin on two O, one O atom nearby moves 2.3 Å, into the empty site, and then has 1 O at 1.27 Å, while one other O atom moves 1.3 Å, and 4 atoms have between them formed 2 O–O bonds of 1.27 to 1.35 Å.", "At a charge of −2 the defect can capture a hole from the valence-band top, which frees 3.06 eV. Its luminescence isn't settled, since the run at a charge of −1 with the atoms held didn't finish.", "At a charge of −1 and −3 at least one starting structure didn't settle, or rearranged the whole cell, and is left out. At a charge of −3 or above, the vacancy's holes can bond the anions around it in many ways. So further starting structures brought those anions together, or moved one towards the empty site. The most promising new structures, if any, were also relaxed in r²SCAN, and count where it finds them clearly lower. A still lower one isn't ruled out. At a charge of −5 the correction for the cell's size is 3.7 eV. It takes the charge as a point, and hasn't been tested here at so high a charge, so what rests on that state is less sure than usual.", "The closed shell at a charge of −3 came out unstable beside a stable open one, from whose structure it wasn't started. So a lower form or spin of it may have been missed, and its energy and levels aren't settled. With the Fermi level at the conduction-band bottom, Al on Nb's site and a distant vacancy of Al together cost 1.8 eV less by VASP, so there this vacancy may turn into such a pair.", "These numbers aren't settled, and are only for information. The charges that came out stable are +3, +2, 0, −1, −2 and −5.", "O₂ is taken as no richer than at 1000 K and 1 bar, and all else is at 0 K. With the Fermi level near enough to the conduction-band bottom its energy is below zero, so it would form until it had pushed the Fermi level back.", "The size correction reaches 3.7 eV, so the energy at a charge of −3 and −5 is less sure. The level (+3/+2) lies inside r²SCAN's own valence band, and would leave the gap if it moved with that edge to HSE06's. By this method, the last hole at a charge of +3 is bound hardly more deeply, if at all, than one that traps itself in the perfect crystal, which gains 0.56 eV with its self-interaction avoided. So it may belong or pass to the host, and that charge may not be stable. Its structure at a charge of +3 and −3 isn't described here, and may differ by bonds that are broken or made. Each charge's spin was chosen at a k-point that splits degenerate levels, and in PBEsol unless another came close there, so a higher one may be the true one. Only the nearest neighbours are listed, so longer bonds may be left out. In such a compound of Nb, HSE06's gap may be too wide as well as too narrow, and the levels' depths err with it. The edges' error also passes into the formation energies of charged states, and of those with a shallow or localised carrier.", "Separate calculations, on this crystal or similar ones, suggest that, at a charge of −3, the vacancy may have a lower structure than this search found, in which an atom of another element has left its own site for the empty one. So the values that this is estimated to change most aren't given, and others may be off by some tenths of an eV. The other values and notes are for the structures that were found, which may persist behind a barrier that wasn't calculated.", "At one or more charges, the potentials at the distant atoms, on which the correction for the supercell's size is aligned, disagree among themselves. So that correction is unusually uncertain there, and the values that it's likeliest to spoil aren't given."]}, "run_times": {"this_property": ["Our DFT code, r²SCAN single point, 12 runs: from 6 s (12 atoms, 72 k-points) to 2.1 min (95 atoms, 1 k-point, spin-polarised, charged cell) on 4 vCPUs, summing to 9.6 min.", "Our DFT code, HSE06 single point with band energies (12 atoms, 36 k-points, bands at 6 k-points): 28 s on 16 vCPUs (AMD EPYC).", "Our DFT code, r²SCAN single point with band energies, 2 runs (12 atoms, 128 k-points): 8 s (bands at 4 k-points) and 10 s (bands at 18 k-points) on 4 vCPUs.", "Our DFT code, r²SCAN DFPT Γ-point phonons, permittivity and Born charges with their ground state (12 atoms, 72 k-points, further k-points of its own for the field's response): 14 s on 16 vCPUs (AMD EPYC).", "pydefect, finite-size charge corrections, 97 runs: 2 to 9 s each on 4 vCPUs, summing to 4.7 min.", "Its runs, timed or not, include those on the perfect crystal, and any on an element, but not those behind its hull of competing phases."]}}